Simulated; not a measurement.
{"formula": "Ba4Ti3O10", "space_group": "Fmm2", "property": "point defect", "of": {"defect": "Ta on Ti's site", "site": ["Ti", "4a", 0, 0, 0.4855]}, "method": {"name": "r²SCAN supercell at one k-point, searched from several starting structures in PBEsol, relaxed in VASP, given its energies by single points in our DFT code, corrected for its size, and set against HSE06's band edges", "program": "VASP 6.6.1 for the supercells' structures, with our DFT code for their energies, our DFT code for the band edges and the permittivity, and pydefect 0.10.1 for the correction", "known_error": "Twenty donors' levels were 0.15 eV from measured ones on average, but the seven deeper than 0.1 eV were 0.4 off and the worst 1.4; formation energies were 0.5 eV off for Schottky and Frenkel pairs, nearly all in halides, and a like calculation of neutral oxygen vacancies was 0.8 eV off. All those tests but the oxygen vacancies' had VASP's energies for the supercells, and not our DFT code's. The cells weren't relaxed again in our DFT code, which would usually change the energies only slightly."}, "notes": ["Charges from +1 to −1 were calculated, in a supercell of 85 atoms whose images lie 9.0 Å apart. There, at one mean-value k-point, away from Γ, VASP relaxed eleven defect structures with PBEsol, and then, with r²SCAN, the best at each charge that the defect held. A relaxation stops, often at its first step in the second functional, once it is predicted to gain under 4 meV more in the first or 8 meV in the second, and that gain is counted. One that runs out of steps may have up to 50 meV left. The size correction (after Kumagai and Oba) uses a static permittivity of 29 to 44 by axis. Of two sites it is on the one that is lowest at a charge of +1, by 0.11 eV in PBEsol. Its other charges were started only there, and on another site its levels may differ.", "Only the nearest neighbours are listed, so longer bonds may be left out. In such a compound of Ti, HSE06's gap may be too wide as well as too narrow, and the levels' depths err with it. The edges' error also passes into the formation energies of charged states, and of those with a shallow or localised carrier.", "Spin–orbit coupling is left out, though it is strong in the 5d shell of Ta, so any level or spin that involves that shell is less sure.", "The remaining notes are on the crystal's structure and ground state.", "The gap in r²SCAN is typically 20 to 30% too narrow, by our tests."], "caution": "Some of these results are doubtful; see the notes after them.", "values": {"host_band_gap_eV": 3.84, "stable_charges": [1], "further_charges_may_be_stable": true, "transition_levels": [], "formation_energy_with_fermi_level_at_valence_band_top_eV": {"+1": -3.48}, "formation_energy_with_fermi_level_in_mid_gap_eV": -1.56, "growth_for_these_energies": {"favours_the_defect": "most", "chemical_potentials_from_elements_at_0_K_eV": {"Ta": 0.0, "Ti": -0.64}, "in_equilibrium_with": ["solid BaTiO₃ from the Materials Project", "solid Ba₃Ti₂TaO₉ (structure by analogy)"]}}, "structure": {"cell": {"a": 5.701, "b": 29.168, "c": 5.722}, "sites": [["Ba", "8c", 0, 0.0677, 0], ["Ba", "8c", 0, 0.2016, 0.0016], ["Ti", "4a", 0, 0, 0.4855], ["Ti", "8c", 0, 0.1374, 0.4879], ["O", "8c", 0, 0.068, 0.5158], ["O", "8c", 0, 0.2036, 0.5152], ["O", "8d", 0.244, 0, 0.2691], ["O", "16e", 0.2446, 0.1369, 0.2669]], "relaxed_in": "r²SCAN", "starting_structure": "a calculated one from the Materials Project"}, "ground_state": {"method": "r²SCAN", "program": "our DFT code", "energy_above_hull_meV_per_atom": 3, "magnetic_order": "none"}, "notes_on_the_results": {"notes": ["Aligned by the mean electrostatic potential, HSE06's valence-band top lies 0.72 eV below r²SCAN's, and its conduction-band bottom 0.43 eV above r²SCAN's, whose gap is 2.69 eV with the supercell's settings. Unless it is said below, a deep level stays put while those edges move, so its depth changes by that edge's shift.", "The formation energies and levels are from single points in our DFT code with r²SCAN, at the same k-point, on the structures that VASP relaxed: the perfect cell's and the defect's at a charge of +1, and also as the trapped electron distorts it. The elements' energies are our DFT code's too, as the chemical potentials are. The structures, the spins and the orbitals that decide which states count are VASP's. So are r²SCAN's own gap and band edges above, and the energy by which the perfect crystal traps a carrier, which therefore compares only roughly with the energies here.", "It isn't known whether the defect can turn negative.", "At a charge of +1, it has 6 O at 1.95 to 2.08 Å, where Ti had 6 O at 1.86 to 2.18 Å. At a charge of 0 the defect has the localised electron. 55% of its orbital is on one Ti, with 12% on another Ti nearby. The first Ti's 6 bonds to O, of 1.88 to 2.16 Å, change by between −0.04 and +0.11 Å.", "These energies put the crystal 3 meV per atom above its competing phases of other formulas, which is within the functional's error, so it is taken as level with them, which narrows the chemical potentials' range or fixes them.", "Where Ta has a partly filled d or f shell, its levels are less sure, since r²SCAN misplaces such a shell. At a charge of −1 the extra electrons spread widely from each of the search's usual starting structures that settled in PBEsol, whose conduction band lies too low. So four distorted starting structures were relaxed again at a k-point where that band lies 0.20 eV higher. None gave a settled structure with those electrons localised in the gap. A DX centre isn't ruled out.", "These further numbers aren't settled. The distortion that traps the electron costs 0.55 eV, so that its light would peak at 3.15 eV.", "An electron traps itself beside it by 0.18 eV, and in the perfect crystal by 0.37 eV, both by VASP, so the defect hardly binds it, and the energy and levels at a charge of 0 aren't counted.", "These numbers aren't settled, and are only for information. With the Fermi level at the valence-band top, the formation energy came out at 0.23 eV at a charge of 0. A localised carrier's energy is from an orbital of the distorted cell without it, and moves with its band edge from r²SCAN to HSE06. Counted from the valence-band top, the runs put the level (+1/0) at 3.70 eV.", "O₂ is taken as no richer than at 1000 K and 1 bar, and all else is at 0 K. With the Fermi level less than 3.48 eV above the valence-band top its energy is below zero, so it would form until it had pushed the Fermi level back."]}, "run_times": {"this_property": ["Our DFT code, r²SCAN single point, 4 runs: from 17 s (17 atoms, 40 k-points) to 45 s (85 atoms, 1 k-point) on 4 vCPUs, summing to 2.4 min.", "Our DFT code, HSE06 single point with band energies (17 atoms, 49 k-points, bands at 4 k-points): 2.2 min on 16 vCPUs (AMD EPYC).", "Our DFT code, r²SCAN single point with band energies, 2 runs (17 atoms, 81 k-points): 24 s (bands at 4 k-points) and 32 s (bands at 15 k-points) on 4 vCPUs.", "Our DFT code, r²SCAN DFPT Γ-point phonons, permittivity and Born charges with their ground state (17 atoms, 60 k-points, further k-points of its own for the field's response): 45 s on 16 vCPUs (AMD EPYC).", "pydefect, finite-size charge corrections, 17 runs: 2 to 6 s each on 4 vCPUs (AMD EPYC), summing to 49 s.", "Its runs, timed or not, include those on the perfect crystal, and any on an element, but not those behind its hull of competing phases."]}}